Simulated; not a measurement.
{"property": "capture of carriers at a defect's level", "host": "tetragonal SrTiO₃", "formula": "SrTiO3", "space_group": "I4/mcm", "defect": "Ag on a site of Ti", "symbol": "Ag_Ti", "level": "(-1/-2)", "series": ["Capture at the levels of Ag_Ti in tetragonal SrTiO₃", "Capture at the (-1/-2) level of Ag_Ti in tetragonal SrTiO₃, alone and with a neighbouring defect", "Capture at the (-1/-2) level of defects on a site of Ti in tetragonal SrTiO₃", "Capture at the (-1/-2) level of Ag on a cation's site, in several hosts"], "method": "Every value is calculated by DFT, and not measured, in our plane-wave PAW DFT code. Each is under its method's name: the screened hybrid HSE06; DD-r²SCAN, which is r²SCAN with a share of 1/ε∞ = 0.177 of unscreened exact exchange; the middle-range hybrid HISS; or plain r²SCAN, whose gap is too narrow. The cell has 130 sites, on r²SCAN's lattice, with one mean-value k-point and smooth cutoffs centred on 510 eV (HSE06 and HISS) and 540 eV (DD-r²SCAN and r²SCAN). Each charge's start came from a search of many sites, shapes and spins in r²SCAN and HSE06. HSE06 relaxed those starts. To find two states that a downhill path joins, one charge's structure is then given the other charge and relaxed. Each method relaxed both states at those spins, and followed each along the line through the minima, with closed shells kept unpolarised. Lower electronic states were searched for at both minima's structures, and not at the other points. The points take a looser SCF tolerance than the default, which moved a test's energy by under 0.2 meV. Where the carrier leaves its orbital on the defect, the difference of the two curves is extended as a straight line. Levels have Kumagai and Oba's correction (Phys. Rev. B 89, 195205), and count from that method's own band edges. The ions beyond the cell are added, as a second vibration that a point charge displaces, to the relaxation energies, Huang–Rhys factors, light, barriers and cross-sections. Cross-sections follow Alkauskas, Yan and Van de Walle (Phys. Rev. B 90, 075202), on each method's anharmonic curves. All take HSE06's electron–phonon coupling with the bands within 26 meV of the edge, uncorrected for the cell's charge, and a point charge's Sommerfeld factor at HSE06's harmonic mean mass. That analysis is by our own code. There is no spin–orbit coupling, dispersion term, vibrational entropy or narrowing of the gap by vibrations.", "lab_check": {"result": "This kind missed most of the marks that were set before it was compared with measurements. Only its levels passed. The figures are HSE06's, mostly for Si, Ge and GaN, and no gate oxide or silicon nitride was checked.", "levels": "Passed in HSE06 and DD-r²SCAN, and missed in the other two. 55 of 57 were found, and missed by 0.13 eV on average (10% of the gap), and by up to 0.67. DD-r²SCAN's missed by 0.13, HISS's by 0.18 and r²SCAN's by 0.28. Differences within a host missed by 0.14 eV, which is 90% of their mean size, though those over 0.2 eV had the right sign in 93% of pairs. The only three in oxides (Ga₂O₃ and ZnO) were all about 0.4 eV too shallow (34 to 71% of their depth). HSE06's gaps of GaN and AlN are 8% too narrow, and the other hybrids' 5 to 16% too wide. Oxides' gaps may be further off.", "relaxation_energies": "Missed. 20 were too large by 0.17 eV on average (53% of the measured mean), as an offset and not a factor, and the other hybrids' were larger still. In GaN about 0.07 eV of that comes from how the measured ones are defined. Changes within a host were good to 28%, and those over 0.1 eV had the right sign in 96% of pairs. Ten phonon energies were 37% too low, largely as they leave out the ions beyond the cell.", "light": "Missed. All 16 energies were too low, by 0.45 eV on average (17%; DD-r²SCAN's missed by 12% and HISS's by 11%) and by up to 1.3 in ZnO, though changes over 0.2 eV within a host all had the right sign. Ten widths in GaN were within 11% on average, but their order was unreliable.", "cross_sections": "Missed badly. 30 of 44 got a value. The 16 that release under three times their relaxation energy were off by a median factor of 10, and by up to 10⁵. The other 14 were off by a median factor of about 6,000, and by up to 10¹⁰ or more, nearly all too low, as were all 7 at attractive centres.", "barriers": "Missed. The cross-sections' own had a value for only 11, which missed by 0.02 eV on average, or as much as their size. Of the 16 classical barriers on the curves, 8 were under 0.1 eV, and the rest were 0.12 to 2.3 eV. So a high barrier or a small cross-section here doesn't show that the real capture is slow."}, "known_error": "A random sample, of 69 levels of 25 defects, was repeated in HSE06 in a cell about twice as large, at one k-point. In gaps over 2 eV the levels moved by 0.3% of the gap on average, the relaxation energies by 1.5% of their mean and the barriers by 5% of theirs. In narrower gaps those were 1.3%, 7% and 27%, the last mostly in a few cases. Cross-sections typically moved under twofold, but at worst by over 10⁵ (in Ge). By the later, fuller set of those repeats, about one in nine distances between the minima, and one in seven Huang–Rhys factors, moved by 10% or more. Searching 26 crossings in all coordinates changed their barriers by about 20% of their mean, and lowered 5 by over 0.1 eV. In a small cell, VASP's HSE06 repeated 172 sums of the two relaxation energies to 0.3% of their mean in the wider gaps, and to 0.5% in the narrower. In one more it ended in another electronic state, and was 55% higher. A barrier that rests on an extended curve is rough. Searching 47 defects again, with three times the random moves, found a state that was over 0.1 eV lower at 5 of their 154 stable charges (3%), all in oxides.", "definitions": "Q is the mass-weighted distance along the straight line from the higher charge's minimum (x = 0) to the lower's (x = 1). A charge's relaxation energy is its energy at the other's structure above its own minimum. Its phonon energy is from the cell's curvature along Q about that minimum, and its Huang–Rhys factor counts the phonons in its relaxation. A barrier on the curves is the least classical energy at which the two states meet, with the carrier at its band's edge. Tunnelling or a crossing off the line can make a real activation energy far lower, and a repulsive centre's field adds to it. Marcus's is (released − λ)²/4λ, for the mean relaxation energy λ, where the two are within twofold. A capture is inverted if it releases more than the final charge's relaxation energy. Light's energies are vertical ones, between the level and that band's edge. They're given where they lie in the gap and both charges keep the carrier on the defect, and don't show that it glows. A width is at half height, for a Gaussian. It takes one vibration along the line for all those in the cell, and so is narrower than they would give wherever soft and stiff ones both take part. A cross-section is for direct capture by many phonons alone, into one final structure, and is the coefficient over √(3kT/m), with the density-of-states mass. It leaves out capture through excited or hydrogen-like states, other vibrations, Auger capture and light, so a real one can be far larger. The carrier is taken to be in its band, though many oxides trap holes by themselves. A host's atom between the sites, with an empty site beside it, has sometimes just swung aside by about 1 Å, with its bonds whole. A small v is a vacancy.", "notes_with_values_in_HSE06_unless_they_name_another_method": ["This host has a very soft polar vibration, so its values depend more than most on the cell and the lattice.", "Some of these results are doubtful; see the notes after them."], "band_gap_eV": {"HSE06": 3.35, "DD-r²SCAN": 3.75, "HISS": 4.06, "r²SCAN": 2.3}, "level_above_valence_band_eV": {"HSE06": 1.52, "DD-r²SCAN": 1.81, "HISS": 1.83, "r²SCAN": 1.19}, "distance_between_the_minima_u½Å": {"HSE06": 3.52, "DD-r²SCAN": 4.09, "HISS": 3.94, "r²SCAN": 5.09}, "longest_move_of_an_atom_Å": {"HSE06": 0.25, "DD-r²SCAN": 0.26, "HISS": 0.27, "r²SCAN": 0.31}, "part_of_each_relaxation_energy_from_ions_beyond_the_cell_eV": 0.31, "states": [{"charge": -1, "net_spin_μB": 2, "structure_in_HSE06": "One Ag lies on a 6-fold site of Ti, with 6 O at 2.08 to 2.10 Å.", "relaxation_energy_eV": {"HSE06": 1.0, "DD-r²SCAN": 1.01, "HISS": 1.11, "r²SCAN": 0.87}, "phonon_energy_meV": {"HSE06": 22, "DD-r²SCAN": 20, "HISS": 22, "r²SCAN": 15}, "Huang_Rhys_factor": {"HSE06": 34.0, "DD-r²SCAN": 39.0, "HISS": 40.0, "r²SCAN": 41.0}}, {"charge": -2, "net_spin_μB": 1, "structure_in_HSE06": "One Ag lies on a 6-fold site of Ti, with 6 O at 2.09 to 2.26 Å.", "relaxation_energy_eV": {"HSE06": 1.05, "DD-r²SCAN": 1.05, "HISS": 1.16, "r²SCAN": 0.89}, "phonon_energy_meV": {"HSE06": 22, "DD-r²SCAN": 20, "HISS": 22, "r²SCAN": 16}, "Huang_Rhys_factor": {"HSE06": 36.0, "DD-r²SCAN": 40.0, "HISS": 42.0, "r²SCAN": 39.0}}], "electron_capture": {"reaction": "Ag_Ti(-1) + e⁻ → Ag_Ti(-2)", "centre": "repulsive", "energy_released_eV": {"HSE06": 1.83, "DD-r²SCAN": 1.94, "HISS": 2.23, "r²SCAN": 1.12}, "barrier_rests_on_an_extended_curve_in": "HSE06, DD-r²SCAN, HISS and r²SCAN", "barrier_on_the_curves_eV": {"r²SCAN": 0.01}, "Marcus's_barrier_eV": {"HSE06": 0.16, "DD-r²SCAN": 0.2, "HISS": 0.26, "r²SCAN": 0.02}, "emitted_light_eV": {"HSE06": 0.79, "DD-r²SCAN": 0.89, "HISS": 1.07, "r²SCAN": 0.23}, "its_width_at_0_K_eV": {"DD-r²SCAN": 0.47, "HISS": 0.49}, "absorbed_light_that_frees_the_carrier_eV": {"HSE06": 2.83, "DD-r²SCAN": 2.95, "HISS": 3.34, "r²SCAN": 1.98}, "doubts_on_the_cross_section": "With the coupling at Ag_Ti(-1) instead, HSE06 gives 2e-18 cm², though that coupling may be another orbital's.", "direct_multiphonon_cross_section_at_300_K_cm²": {"HSE06": 4.7e-17, "DD-r²SCAN": 1.4e-17, "HISS": 3.1e-18, "r²SCAN": 3.2e-15}, "its_range_among_the_hybrids_in_decades": 1.2, "in_HSE06": {"coupling_eV_per_u½Å": 0.0094, "coupling_taken_at": "Ag_Ti(-2)", "Sommerfeld_factor_at_300_K": 0.83, "coefficient_at_300_K_cm³_per_s": 5.4e-10, "cross_section_cm²": {"150 K": 2.4e-17, "450 K": 8.4e-17}, "its_activation_energy_near_300_K_eV": 0.03}}, "hole_capture": {"reaction": "Ag_Ti(-2) + h⁺ → Ag_Ti(-1)", "centre": "attractive", "energy_released_eV": {"HSE06": 1.52, "DD-r²SCAN": 1.81, "HISS": 1.83, "r²SCAN": 1.19}, "barrier_on_the_curves_eV": {"HSE06": 0.08, "r²SCAN": 0.04}, "Marcus's_barrier_eV": {"HSE06": 0.06, "DD-r²SCAN": 0.15, "HISS": 0.1, "r²SCAN": 0.03}, "emitted_light_eV": {"HSE06": 0.52, "DD-r²SCAN": 0.8, "HISS": 0.72, "r²SCAN": 0.32}, "its_width_at_0_K_eV": {"DD-r²SCAN": 0.47, "HISS": 0.49}, "absorbed_light_that_frees_the_carrier_eV": {"HSE06": 2.56, "DD-r²SCAN": 2.86, "HISS": 2.99, "r²SCAN": 2.07}, "doubts_on_the_cross_section": "In r²SCAN the curves cross close to the minimum at which the coupling was taken, where a coupling that is linear in the move vanishes, so the cross-section may be off tenfold or more, mostly by being too small. With the coupling at Ag_Ti(-1) instead, HSE06 gives 1.4e-15 cm², though that coupling may be another orbital's. An attractive centre often captures much faster through its hydrogen-like states.", "direct_multiphonon_cross_section_at_300_K_cm²": {"HSE06": 5.4e-17, "DD-r²SCAN": 8e-18, "HISS": 1.9e-17, "r²SCAN": 1.7e-16}, "its_range_among_the_hybrids_in_decades": 0.8, "in_HSE06": {"coupling_eV_per_u½Å": 0.012, "coupling_taken_at": "Ag_Ti(-2)", "Sommerfeld_factor_at_300_K": 1.7, "coefficient_at_300_K_cm³_per_s": 3.5e-10, "cross_section_cm²": {"150 K": 3.6e-17, "450 K": 7.4e-17}, "its_activation_energy_near_300_K_eV": 0.02}}, "agreement_between_methods": {"the_level_lies": {"in the gap's lower half": "HSE06, DD-r²SCAN and HISS", "in the gap's upper half": "r²SCAN"}, "the_lower_barrier_on_the_curves_is": {"the hole's": "HSE06 and HISS", "neither, within 0.05 eV or both too high": "DD-r²SCAN and r²SCAN"}, "the_electron's_capture_is": {"inverted": "HSE06, DD-r²SCAN, HISS and r²SCAN"}, "the_hole's_capture_is": {"inverted": "HSE06, DD-r²SCAN, HISS and r²SCAN"}, "range_of_λ_among_the_hybrids_as_percent_of_its_mean": 11}, "atoms_in_HSE06": {"orbital_that_takes_the_carrier": "By Löwdin's projections at x = 0.5 and one k-point, which can make like atoms differ, it has 39% on Ag1 (mostly d), 16% on O3 (mostly p) and 14% on O6 (mostly p), and 4% on the half of the atoms that is furthest from the defect.", "bonds_and_near_distances_that_change_most_Å_from_-1_to_-2": ["Sr4–O1 2.680 → 2.879", "Sr2–O6 2.953 → 3.147", "O3–Sr7 2.949 → 3.127", "Sr3–O7 2.714 → 2.886", "O3–Ag1 2.080 → 2.246", "Sr5–O1 2.835 → 2.670"], "columns": "atom | place at x = 0, in Å from the defect's middle | move to x = 1, in Å | moments at x = 0 and 1, in μB | Bader charges likewise", "nearest_atoms": ["Ag1 | 0.00 0.00 0.00 | -0.01 0.02 0.01 | 0.86 0.54 | 1.33 1.10", "O1 | 1.59 1.33 0.10 | -0.07 0.12 0.11 | 0.17 0.09 | -1.25 -1.26", "O2 | -1.35 1.57 -0.15 | -0.09 -0.05 -0.09 | 0.16 0.10 | -1.24 -1.26", "O3 | -0.18 -0.04 2.07 | -0.16 -0.10 0.15 | 0.17 0.00 | -1.25 -1.26", "O4 | 1.32 -1.61 0.10 | 0.08 0.09 0.08 | 0.14 0.09 | -1.24 -1.26", "O5 | -1.58 -1.36 -0.16 | 0.05 -0.08 -0.11 | 0.14 0.09 | -1.24 -1.25", "O6 | 0.18 -0.01 -2.09 | 0.17 0.05 -0.13 | 0.14 0.00 | -1.24 -1.25", "Sr1 | 0.00 -2.72 -1.93 | 0.00 0.01 -0.01 | 0.00 0.00 | 1.64 1.64", "Sr2 | -2.76 0.05 -1.94 | -0.01 -0.01 0.00 | 0.00 0.00 | 1.64 1.63", "Sr3 | -0.01 -2.72 2.00 | 0.02 0.01 0.00 | 0.00 0.00 | 1.64 1.63", "Sr4 | 2.78 0.04 -1.93 | 0.04 -0.01 0.00 | 0.00 0.00 | 1.64 1.63", "Sr5 | 0.00 2.77 1.96 | 0.01 0.02 0.01 | 0.00 0.00 | 1.64 1.63", "Sr6 | -2.76 0.03 1.99 | -0.05 -0.01 -0.01 | 0.00 0.00 | 1.64 1.63", "Sr7 | 2.76 0.03 1.99 | 0.00 -0.01 0.00 | 0.00 0.00 | 1.64 1.63", "O7 | -1.33 -1.49 4.03 | -0.05 0.02 0.17 | 0.00 0.00 | -1.34 -1.33"]}, "curves_in_HSE06": {"columns": "x | Q in u½Å | the cell's energy in eV above its own minimum, of Ag_Ti(-1) | of Ag_Ti(-2). Brackets mark a point that the curve leaves out, as one charge's electrons are changing their state there or before it, and a dash one that wasn't obtained.", "points": ["-1.70 | -6.00 | 2.624 | –", "-1.29 | -4.53 | 1.421 | –", "-0.87 | -3.07 | 0.619 | –", "-0.44 | -1.56 | 0.151 | (1.174)", "0.00 | 0.00 | 0.000 | (0.733)", "0.25 | 0.88 | 0.046 | 0.416", "0.50 | 1.76 | 0.178 | 0.186", "0.75 | 2.64 | 0.393 | 0.047", "1.00 | 3.52 | 0.685 | 0.000", "1.43 | 5.05 | 1.365 | 0.143", "1.89 | 6.64 | (2.232) | 0.608", "2.33 | 8.21 | – | 1.413", "2.79 | 9.81 | – | 2.619"]}, "host_crystal": {"primitive_cell_Å": ["-5.5178 0.0000 0.0000", "0.0000 -5.5178 0.0000", "2.7589 2.7589 3.9129"], "supercell_matrix": [[-2, 1, 0], [-1, -1, 1], [2, 1, 3]], "nearest_image_Å": 12.3, "means_over_directions_in_r²SCAN": {"optical_permittivity": 5.65, "static_permittivity": 335.0, "mean_longitudinal_optical_phonon_meV": 91}, "masses_of_one_band_and_valley_in_HSE06": {"electron": {"density_of_states": 1.0, "harmonic_mean": 0.59}, "hole": {"density_of_states": 3.2, "harmonic_mean": 1.2}}}, "notes_on_the_results": {"notes_with_values_in_HSE06_unless_they_name_another_method": ["In HSE06 and r²SCAN the carrier changes its orbital on the defect between the minima. The curves keep to one orbital, so barriers beyond that change are less sure.", "In the search for starts, HSE06's perfect cell of this host gained energy by distorting, and a defect's two charges may take unequal parts of that gain."]}, "run_times": ["HSE06 relaxation and search for lower electronic states in our DFT code, 3 runs (130 atoms): 26 to 38 s each on one H100.", "HSE06 in our DFT code: both charges' relaxations, the points of both curves, and the searches for lower electronic states (130 atoms): 203 s on one H100.", "HSE06 relaxation of the perfect supercell, and band edges in the primitive cell, in our DFT code (130 atoms): 22 s on one H100.", "HSE06 electron–phonon couplings with the band edges in our DFT code (130 atoms): 139 s on one H100.", "DD-r²SCAN in our DFT code: both charges' relaxations, the points of both curves, and the searches for lower electronic states (130 atoms): 322 s on one H100.", "DD-r²SCAN relaxation of the perfect supercell, and band edges in the primitive cell, in our DFT code (130 atoms): 32 s on one H100.", "HISS in our DFT code: both charges' relaxations, the points of both curves, and the searches for lower electronic states (130 atoms): 286 s on one H100.", "HISS relaxation of the perfect supercell, and band edges in the primitive cell, in our DFT code (130 atoms): 38 s on one H100.", "r²SCAN in our DFT code: both charges' relaxations, the points of both curves, and the searches for lower electronic states (130 atoms): 941 s on 32 vCPUs (AMD EPYC 9755).", "r²SCAN relaxation of the perfect supercell, and band edges in the primitive cell, in our DFT code (130 atoms): 18 s on 32 vCPUs (Intel Xeon)."]}